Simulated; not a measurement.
{"material": "NbB on AlGaN₂(0001)", "family": "contacts to nitride semiconductors", "design": {"semiconductor": "AlGaN2", "face": "(0001)", "contact": "NbB"}, "name": "NbB on AlGaN₂(0001)", "semiconductor": "AlGaN2", "semiconductor_face": "(0001)", "contact": "NbB", "contact_structure": "relaxed from COD 1511254", "contact_space_group": "Cmcm", "spin": "none, so any magnetic order is left out", "terminating_element": null, "segregated_element": null, "method": "Periodic cells of alternating semiconductor and contact, each with two interfaces and its own orientation of the contact, which takes the strain. The learned potential PET-MAD chose each cell's endings and arrangement. Our DFT code then relaxed all but the semiconductor's middle in r²SCAN (PAW, 480 eV). A barrier joins r²SCAN's Fermi level to the bulk's HSE06 band edges through the electrostatic potential in that middle, with spin–orbit coupling in the valence edge. It is the named face's, and the interface energy is the mean of that face's and the opposite one's. The interface energy is against the bulk semiconductor and the strained contact, whose strain energy is the learned potential's, at the chemical potentials given, which are in the middle of any range that is left free, and against the pure element for any added atoms. That with no reservoir has each cell at the potentials that favour it least, of those that the two crystals allow with the difference between the two mixed elements held as given. A relaxation has settled once its forces are under 0.12 eV/Å and the next step promises under 0.03 eV, or once they are under 0.35 eV/Å and two steps have gained under 0.03 eV.", "check_against_measurements": {"summary": "This method failed its comparison with measurements on such contacts. Against published electron barriers of 13 contacts on GaN and AlN, it was 1.16 eV off (root mean square), though studies of n-type and p-type layers differ by more than that among themselves. Within one study, the difference between two contacts was 1.00 eV off, which is worse than the 0.42 eV of predicting none. AlGaN₂, BN, most compounds and interface energies are unchecked. That comparison came before the search was made to favour stoichiometric faces, and a rerun of most of its cases was still worse than predicting none. The calculated gaps of GaN and AlN are 3.15 and 5.61 eV, against a measured 3.43 (Liu et al., MRS Proceedings) and 6.02 (Physical Review B 82, 075208, 2010). So these values are this method's, and aren't known to be a real contact's.", "properties": {}}, "notes": ["across this face the ordered alloy is a stack of pure planes, and each face is tried with only three of its four endings, so which parent compound's layer the contact meets, and a surplus of up to a plane, needn't be a preference", "on this polar face the barrier is rough, as the potential's slope in the semiconductor's middle is followed in a straight line to the face", "every interface is clean and at 0 K; the search lets the outer 3 to 4 Å of each crystal mix, which for a reactive metal can take up most or all of the contact, as that may be only 11 Å thick", "the search is short and can miss the lowest arrangement, and the barriers have no image lowering or band bending", "the k-mesh is shifted to leave out the zone's centre, so states at a band's very edge aren't sampled; a negative barrier means that the Fermi level lies in the band, and its size is rough", "VASP supplied the band edges' small steps from the k-mesh to the true extrema, and the spin–orbit shift", "the two mixed elements' chemical potentials differ as the energies of formation of AlN and GaN do, or as nearly as the contact allows", "in choosing the cells, any more or less N than a stoichiometric face has was priced at whichever end of the semiconductor's range of chemical potentials favours it least", "AlGaN₂ is an ordered crystal, which stands for the alloy with equal parts", "the search could add or remove outer atoms, so the element that meets the contact needn't be the one that usually ends this face"], "caution": "Some of these results are doubtful; see the notes after them.", "electron_barrier_eV": 1.95, "hole_barrier_eV": 2.23, "hse06_band_gap_eV": 4.18, "interface_energy_J_per_m2": 1.3, "interface_energy_with_no_reservoir_J_per_m2": 2.59, "values_are": "means over the cells", "cells_without_a_result": 0, "barrier_standard_error_eV": 0.19, "barrier_standard_error_is": "from the 0.27 eV by which such a contact's cells usually scatter", "chemical_potentials_against_the_elements_eV": {"Al": -2.6, "Ga": -0.65, "N": -0.65, "Nb": -0.85, "B": -0.85}, "cells": [{"contact_face": "(021)", "contact_strains_percent": [0.9, -4.7], "area_angstrom2": 68.5, "formula": "Al32B41Ga32N72Nb48", "electron_barrier_eV": 1.99, "hole_barrier_eV": 2.19, "interface_energy_J_per_m2": 1.29, "rough_electron_barrier_at_the_opposite_face_eV": 0.72, "k_mesh": [4, 4, 1], "largest_force_eV_per_angstrom": 0.08, "relaxation_settled": true, "thickest_mixed_layer_angstrom": 0.5, "contact_atoms": 89, "contact_atoms_over_3.6_angstrom_from_the_semiconductors": 58, "structure_from_the_learned_potential": {"lattice_angstrom": [[6.291, 0.0, 0.0], [0.0, 10.896, 0.0], [1.571, 4.973, 36.603]], "species": ["Nb", "Nb", "Nb", "Nb", "Nb", "Nb", "Nb", "Nb", "B", "B", "B", "B", "B", "B", "B", "B", "Nb", "Nb", "Nb", "Nb", "Nb", "Nb", "Nb", "Nb", "N", "N", "N", "N", "N", "N", "N", "N", "Ga", "Ga", "Ga", "Ga", "Ga", "Ga", "Ga", "Ga", "N", "N", "N", "N", "N", "N", "N", "N", "Al", "Al", "Al", "Al", "Al", "Al", "Al", "Al", "N", "N", "N", "N", "N", "N", "N", "N", "Ga", "Ga", "Ga", "Ga", "Ga", "Ga", "Ga", "Ga", "N", "N", "N", "N", "N", "N", "N", "N", "Al", "Al", "Al", "Al", "Al", "Al", "Al", "Al", "N", "N", "N", "N", "N", "N", "N", "N", "Ga", "Ga", "Ga", "Ga", "Ga", "Ga", "Ga", "Ga", "N", "N", "N", "N", "N", "N", "N", "N", "Al", "Al", "Al", "Al", "Al", "Al", "Al", "Al", "N", "N", "N", "N", "N", "N", "N", "N", "Ga", "Ga", "Ga", "Ga", "Ga", "Ga", "Ga", "Ga", "N", "N", "N", "Al", "Al", "N", "N", "N", "N", "N", "Al", "Al", "Al", "Al", "Al", "Al", "B", "N", "N", "N", "N", "N", "N", "N", "N", "Nb", "Nb", "Nb", "Nb", "Nb", "Nb", "Nb", "Nb", "B", "B", "B", "B", "B", "B", "B", "B", "Nb", "Nb", "Nb", "Nb", "Nb", "Nb", "Nb", "Nb", "B", "B", "B", "B", "B", "B", "B", "B", "Nb", "Nb", "Nb", "Nb", "Nb", "Nb", "Nb", "Nb", "B", "B", "B", "B", "B", "B", "B", "B", "Nb", "Nb", "Nb", "Nb", "Nb", "Nb", "Nb", "Nb", "B", "B", "B", "B", "B", "B", "B", "B"], "cartesian_positions_angstrom": [[6.292, 6.808, -15.25], [3.147, 6.808, -15.25], [1.573, 1.33, -15.254], [4.719, 1.33, -15.254], [6.293, 3.77, -15.042], [3.147, 3.77, -15.042], [4.719, 9.216, -14.961], [1.574, 9.216, -14.961], [1.575, 5.348, -14.207], [4.721, 5.348, -14.207], [3.146, 10.803, -14.132], [6.291, 10.803, -14.132], [3.147, 1.689, -13.564], [6.293, 1.689, -13.564], [1.575, 7.102, -13.52], [4.721, 7.102, -13.52], [1.577, 3.213, -12.653], [4.723, 3.213, -12.653], [6.298, 8.625, -12.433], [3.153, 8.625, -12.433], [6.295, 5.627, -12.446], [3.15, 5.627, -12.446], [4.721, 0.336, -12.413], [1.575, 0.336, -12.413], [6.292, 10.841, -10.699], [3.147, 10.841, -10.699], [4.717, 8.202, -10.617], [1.572, 8.202, -10.617], [1.574, 2.675, -10.591], [4.719, 2.675, -10.591], [6.291, 5.451, -10.388], [3.145, 5.451, -10.388], [3.147, 1.793, -9.898], [6.292, 1.793, -9.898], [6.29, 7.272, -9.825], [3.145, 7.272, -9.825], [4.718, 4.505, -9.82], [1.573, 4.505, -9.82], [4.72, 9.946, -9.82], [1.574, 9.946, -9.82], [3.146, 1.8, -7.953], [6.291, 1.8, -7.953], [1.573, 10.003, -7.913], [4.719, 10.003, -7.913], [6.291, 7.286, -7.901], [3.145, 7.286, -7.901], [4.718, 4.52, -7.892], [1.572, 4.52, -7.892], [6.29, 5.442, -7.311], [3.145, 5.442, -7.311], [1.573, 2.709, -7.319], [4.718, 2.709, -7.319], [3.146, 0.013, -7.303], [6.291, 0.013, -7.303], [1.572, 8.179, -7.29], [4.718, 8.179, -7.29], [-0.001, 0.001, -5.44], [3.144, 0.001, -5.44], [1.571, 2.716, -5.446], [-0.001, 5.451, -5.439], [4.717, 2.716, -5.446], [3.144, 5.451, -5.439], [1.571, 8.177, -5.43], [4.717, 8.177, -5.43], [4.717, 9.992, -4.743], [1.572, 9.992, -4.743], [-0.001, 1.818, -4.746], [4.717, 4.538, -4.754], [3.144, 1.818, -4.746], [1.572, 4.538, -4.754], [-0.001, 7.263, -4.745], [3.144, 7.263, -4.745], [4.718, 9.988, -2.798], [1.573, 9.988, -2.798], [0.0, 1.816, -2.798], [4.718, 4.54, -2.798], [3.145, 1.816, -2.798], [1.573, 4.54, -2.798], [0.0, 7.264, -2.798], [3.145, 7.264, -2.798], [0.0, 0.0, -2.226], [3.145, 0.0, -2.226], [1.573, 2.724, -2.226], [0.0, 5.448, -2.226], [4.718, 2.724, -2.226], [3.145, 5.448, -2.226], [1.573, 8.172, -2.226], [4.718, 8.172, -2.226], [0.0, 0.0, -0.334], [3.145, 0.0, -0.334], [1.573, 2.724, -0.334], [0.0, 5.448, -0.334], [4.718, 2.724, -0.334], [3.145, 5.448, -0.334], [1.573, 8.172, -0.334], [4.718, 8.172, -0.334], [4.718, 9.988, 0.334], [1.573, 9.988, 0.334], [0.0, 1.816, 0.334], [4.718, 4.54, 0.334], [3.145, 1.816, 0.334], [1.573, 4.54, 0.334], [0.0, 7.264, 0.334], [3.145, 7.264, 0.334], [4.718, 9.988, 2.3], [1.573, 9.988, 2.3], [0.0, 1.816, 2.3], [4.718, 4.54, 2.3], [3.145, 1.816, 2.3], [1.573, 4.54, 2.3], [0.0, 7.264, 2.3], [3.145, 7.264, 2.3], [0.0, 0.0, 2.872], [3.145, 0.0, 2.872], [1.573, 2.724, 2.872], [0.0, 5.448, 2.872], [4.718, 2.724, 2.872], [3.145, 5.448, 2.872], [1.573, 8.172, 2.872], [4.718, 8.172, 2.872], [-0.001, -0.044, 4.781], [3.144, -0.031, 4.781], [1.578, 2.74, 4.743], [-0.001, 5.483, 4.772], [4.711, 2.74, 4.743], [3.144, 5.482, 4.771], [1.573, 8.164, 4.819], [4.716, 8.164, 4.819], [4.71, 9.971, 5.472], [1.58, 9.971, 5.473], [-0.001, 1.802, 5.309], [4.718, 4.568, 5.382], [3.144, 1.801, 5.346], [1.572, 4.568, 5.382], [-0.001, 7.276, 5.495], [3.145, 7.273, 5.494], [3.145, 1.812, 7.284], [1.575, 4.561, 7.327], [4.716, 4.562, 7.327], [1.574, 8.166, 8.134], [4.716, 8.166, 8.134], [-0.0, 7.273, 7.558], [1.584, 9.971, 7.507], [4.707, 9.971, 7.507], [3.145, 7.268, 7.562], [-0.0, 1.796, 7.225], [4.703, 2.73, 7.745], [1.586, 2.73, 7.748], [-0.0, 10.928, 7.906], [3.145, 5.393, 7.978], [-0.0, 5.391, 7.984], [3.145, 0.081, 8.037], [-0.003, 1.97, 9.586], [1.303, 2.614, 9.569], [4.984, 2.614, 9.568], [-0.002, 0.465, 9.775], [6.29, 5.177, 9.834], [3.144, 5.113, 9.82], [3.145, 0.339, 9.891], [1.567, 8.119, 10.292], [4.722, 8.12, 10.292], [1.569, 4.164, 10.925], [4.718, 4.164, 10.926], [6.289, 9.619, 10.992], [3.144, 9.56, 10.997], [4.653, 1.216, 11.14], [1.631, 1.215, 11.14], [-0.0, 6.712, 11.132], [3.145, 6.688, 11.135], [3.141, 2.769, 12.153], [1.565, 8.192, 12.091], [4.724, 8.191, 12.091], [6.285, 2.767, 12.198], [1.573, 9.984, 12.696], [6.289, 4.507, 12.741], [4.714, 9.983, 12.696], [3.144, 4.508, 12.744], [1.57, 6.113, 13.51], [4.717, 6.113, 13.511], [6.289, 0.653, 13.541], [3.144, 0.656, 13.551], [1.571, 3.08, 13.814], [4.714, 3.08, 13.814], [3.144, 8.535, 13.78], [6.289, 8.537, 13.779], [3.143, 4.678, 14.624], [6.288, 4.675, 14.626], [4.716, 10.102, 14.626], [1.57, 10.102, 14.626], [3.144, 6.419, 15.31], [6.289, 6.419, 15.312], [4.717, 0.974, 15.327], [1.57, 0.974, 15.327], [3.143, 2.543, 16.177], [6.289, 2.542, 16.175], [4.716, 7.987, 16.155], [1.571, 7.987, 16.155], [3.144, 10.416, 16.38], [6.289, 10.418, 16.377], [4.716, 4.971, 16.382], [1.571, 4.971, 16.382], [3.143, 6.54, 17.216], [6.289, 6.539, 17.216], [4.716, 1.092, 17.228], [1.571, 1.092, 17.228], [3.144, 8.302, 17.91], [6.29, 8.302, 17.911], [4.717, 2.861, 17.93], [1.571, 2.861, 17.93], [3.144, 4.425, 18.777], [6.289, 4.425, 18.777], [4.717, 9.88, 18.745], [1.572, 9.88, 18.745], [3.144, 1.414, 18.985], [6.29, 1.414, 18.984], [4.717, 6.85, 18.967], [1.571, 6.85, 18.967], [3.144, 8.425, 19.797], [6.29, 8.425, 19.797], [4.717, 2.98, 19.85], [1.571, 2.98, 19.85], [3.146, 10.203, 20.498], [6.291, 10.204, 20.498], [4.717, 4.722, 20.541], [1.572, 4.722, 20.541]]}, "structure_relaxed_in_r2scan": {"lattice_angstrom": [[6.291, 0.0, 0.0], [0.0, 10.896, 0.0], [1.572, 5.08, 36.694]], "species": ["Nb", "Nb", "Nb", "Nb", "Nb", "Nb", "Nb", "Nb", "B", "B", "B", "B", "B", "B", "B", "B", "Nb", "Nb", "Nb", "Nb", "Nb", "Nb", "Nb", "Nb", "N", "N", "N", "N", "N", "N", "N", "N", "Ga", "Ga", "Ga", "Ga", "Ga", "Ga", "Ga", "Ga", "N", "N", "N", "N", "N", "N", "N", "N", "Al", "Al", "Al", "Al", "Al", "Al", "Al", "Al", "N", "N", "N", "N", "N", "N", "N", "N", "Ga", "Ga", "Ga", "Ga", "Ga", "Ga", "Ga", "Ga", "N", "N", "N", "N", "N", "N", "N", "N", "Al", "Al", "Al", "Al", "Al", "Al", "Al", "Al", "N", "N", "N", "N", "N", "N", "N", "N", "Ga", "Ga", "Ga", "Ga", "Ga", "Ga", "Ga", "Ga", "N", "N", "N", "N", "N", "N", "N", "N", "Al", "Al", "Al", "Al", "Al", "Al", "Al", "Al", "N", "N", "N", "N", "N", "N", "N", "N", "Ga", "Ga", "Ga", "Ga", "Ga", "Ga", "Ga", "Ga", "N", "N", "N", "Al", "Al", "N", "N", "N", "N", "N", "Al", "Al", "Al", "Al", "Al", "Al", "B", "N", "N", "N", "N", "N", "N", "N", "N", "Nb", "Nb", "Nb", "Nb", "Nb", "Nb", "Nb", "Nb", "B", "B", "B", "B", "B", "B", "B", "B", "Nb", "Nb", "Nb", "Nb", "Nb", "Nb", "Nb", "Nb", "B", "B", "B", "B", "B", "B", "B", "B", "Nb", "Nb", "Nb", "Nb", "Nb", "Nb", "Nb", "Nb", "B", "B", "B", "B", "B", "B", "B", "B", "Nb", "Nb", "Nb", "Nb", "Nb", "Nb", "Nb", "Nb", "B", "B", "B", "B", "B", "B", "B", "B"], "cartesian_positions_angstrom": [[6.291, 6.646, -15.286], [3.145, 6.646, -15.286], [1.573, 1.171, -15.264], [4.718, 1.172, -15.266], [6.291, 3.625, -15.063], [3.145, 3.625, -15.063], [4.718, 9.064, -15.001], [1.573, 9.063, -15.002], [1.573, 5.184, -14.243], [4.718, 5.184, -14.243], [3.146, 10.641, -14.172], [6.29, 10.641, -14.172], [3.144, 1.52, -13.596], [6.292, 1.52, -13.596], [1.573, 6.933, -13.582], [4.718, 6.933, -13.584], [1.573, 3.052, -12.656], [4.718, 3.056, -12.667], [6.29, 8.404, -12.552], [3.146, 8.404, -12.552], [6.292, 5.49, -12.486], [3.145, 5.49, -12.486], [4.718, 0.175, -12.446], [1.573, 0.165, -12.45], [6.291, 10.878, -10.613], [3.146, 10.878, -10.613], [4.718, 8.206, -10.608], [1.573, 8.206, -10.606], [1.573, 2.678, -10.538], [4.718, 2.677, -10.539], [6.29, 5.453, -10.391], [3.146, 5.453, -10.391], [3.146, 1.796, -9.882], [6.29, 1.796, -9.882], [6.291, 7.274, -9.852], [3.145, 7.274, -9.852], [4.718, 4.502, -9.857], [1.573, 4.505, -9.855], [4.718, 9.955, -9.828], [1.573, 9.956, -9.828], [3.145, 1.807, -7.905], [6.291, 1.806, -7.905], [1.573, 9.994, -7.891], [4.718, 9.994, -7.891], [6.291, 7.282, -7.894], [3.145, 7.282, -7.894], [4.718, 4.526, -7.882], [1.573, 4.526, -7.882], [6.291, 5.441, -7.329], [3.146, 5.441, -7.329], [1.573, 2.717, -7.319], [4.718, 2.717, -7.319], [3.145, 0.011, -7.308], [6.291, 0.011, -7.308], [1.573, 8.175, -7.304], [4.718, 8.175, -7.303], [-0.0, -0.0, -5.423], [3.145, -0.0, -5.423], [1.573, 2.721, -5.426], [-0.0, 5.452, -5.432], [4.718, 2.721, -5.426], [3.145, 5.452, -5.432], [1.573, 8.175, -5.42], [4.718, 8.175, -5.42], [4.718, 9.989, -4.751], [1.573, 9.989, -4.751], [-0.0, 1.818, -4.754], [4.718, 4.542, -4.762], [3.145, 1.818, -4.754], [1.573, 4.542, -4.762], [0.0, 7.262, -4.754], [3.145, 7.262, -4.754], [4.718, 9.988, -2.798], [1.573, 9.988, -2.798], [0.0, 1.816, -2.798], [4.718, 4.54, -2.798], [3.145, 1.816, -2.798], [1.573, 4.54, -2.798], [0.0, 7.264, -2.798], [3.145, 7.264, -2.798], [0.0, 0.0, -2.226], [3.145, 0.0, -2.226], [1.573, 2.724, -2.226], [0.0, 5.448, -2.226], [4.718, 2.724, -2.226], [3.145, 5.448, -2.226], [1.573, 8.172, -2.226], [4.718, 8.172, -2.226], [0.0, 0.0, -0.334], [3.145, 0.0, -0.334], [1.573, 2.724, -0.334], [0.0, 5.448, -0.334], [4.718, 2.724, -0.334], [3.145, 5.448, -0.334], [1.573, 8.172, -0.334], [4.718, 8.172, -0.334], [4.718, 9.988, 0.334], [1.573, 9.988, 0.334], [0.0, 1.816, 0.334], [4.718, 4.54, 0.334], [3.145, 1.816, 0.334], [1.573, 4.54, 0.334], [0.0, 7.264, 0.334], [3.145, 7.264, 0.334], [4.718, 9.988, 2.3], [1.573, 9.988, 2.3], [0.0, 1.816, 2.3], [4.718, 4.54, 2.3], [3.145, 1.816, 2.3], [1.573, 4.54, 2.3], [0.0, 7.264, 2.3], [3.145, 7.264, 2.3], [0.0, 0.0, 2.872], [3.145, 0.0, 2.872], [1.573, 2.724, 2.872], [0.0, 5.448, 2.872], [4.718, 2.724, 2.872], [3.145, 5.448, 2.872], [1.573, 8.172, 2.872], [4.718, 8.172, 2.872], [0.0, -0.035, 4.764], [3.145, -0.024, 4.765], [1.578, 2.737, 4.735], [0.0, 5.476, 4.754], [4.713, 2.737, 4.735], [3.145, 5.473, 4.752], [1.574, 8.163, 4.794], [4.717, 8.163, 4.794], [4.711, 9.971, 5.477], [1.58, 9.971, 5.477], [0.0, 1.804, 5.332], [4.718, 4.567, 5.399], [3.145, 1.802, 5.366], [1.572, 4.567, 5.399], [0.0, 7.271, 5.504], [3.145, 7.267, 5.5], [3.145, 1.813, 7.295], [1.575, 4.553, 7.33], [4.716, 4.553, 7.33], [1.578, 8.16, 8.122], [4.713, 8.16, 8.122], [-0.0, 7.258, 7.502], [1.584, 9.983, 7.468], [4.707, 9.983, 7.468], [3.146, 7.254, 7.494], [-0.0, 1.802, 7.238], [4.703, 2.732, 7.787], [1.588, 2.731, 7.787], [0.0, 10.917, 7.93], [3.145, 5.403, 7.998], [0.0, 5.399, 8.011], [3.145, 0.062, 8.042], [-0.0, 1.977, 9.596], [1.305, 2.619, 9.596], [4.986, 2.619, 9.596], [-0.0, 0.462, 9.793], [6.291, 5.215, 9.87], [3.145, 5.128, 9.852], [3.145, 0.3, 9.917], [1.596, 8.166, 10.061], [4.695, 8.166, 10.061], [1.561, 4.182, 10.971], [4.729, 4.182, 10.971], [6.29, 9.551, 11.065], [3.145, 9.494, 11.006], [4.664, 1.19, 11.172], [1.626, 1.19, 11.172], [-0.0, 6.788, 11.181], [3.145, 6.729, 11.185], [3.145, 2.737, 12.207], [1.567, 8.203, 12.345], [4.723, 8.203, 12.345], [6.29, 2.738, 12.228], [1.58, 9.949, 12.787], [6.291, 4.476, 12.804], [4.71, 9.949, 12.787], [3.145, 4.482, 12.794], [1.572, 6.08, 13.592], [4.718, 6.08, 13.592], [6.29, 0.622, 13.616], [3.145, 0.62, 13.617], [1.573, 3.066, 13.858], [4.717, 3.066, 13.858], [3.145, 8.507, 13.909], [6.29, 8.515, 13.91], [3.145, 4.641, 14.702], [6.29, 4.644, 14.7], [4.717, 10.11, 14.731], [1.574, 10.11, 14.731], [3.145, 6.39, 15.369], [6.29, 6.392, 15.369], [4.717, 0.948, 15.383], [1.573, 0.948, 15.383], [3.145, 2.51, 16.233], [6.29, 2.508, 16.231], [4.718, 7.947, 16.253], [1.572, 7.947, 16.253], [3.145, 10.394, 16.457], [6.29, 10.397, 16.457], [4.717, 4.953, 16.444], [1.573, 4.953, 16.444], [3.145, 6.493, 17.304], [6.29, 6.495, 17.308], [4.718, 1.071, 17.3], [1.572, 1.071, 17.3], [3.145, 8.271, 17.986], [6.29, 8.271, 17.986], [4.719, 2.83, 17.984], [1.571, 2.83, 17.984], [3.145, 4.38, 18.848], [6.29, 4.381, 18.848], [4.718, 9.837, 18.826], [1.572, 9.837, 18.826], [3.145, 1.386, 19.04], [6.29, 1.384, 19.043], [4.719, 6.821, 19.045], [1.572, 6.821, 19.045], [3.145, 8.385, 19.881], [6.29, 8.388, 19.88], [4.719, 2.938, 19.916], [1.572, 2.938, 19.916], [3.145, 10.146, 20.563], [6.29, 10.146, 20.563], [4.718, 4.674, 20.601], [1.572, 4.674, 20.601]]}}, {"contact_face": "(021)", "contact_strains_percent": [0.9, -4.7], "area_angstrom2": 68.5, "formula": "Al32B41Ga32N72Nb48", "electron_barrier_eV": 1.92, "hole_barrier_eV": 2.26, "interface_energy_J_per_m2": 1.3, "rough_electron_barrier_at_the_opposite_face_eV": 0.73, "k_mesh": [4, 4, 1], "largest_force_eV_per_angstrom": 0.115, "relaxation_settled": true, "thickest_mixed_layer_angstrom": 0.5, "contact_atoms": 89, "contact_atoms_over_3.6_angstrom_from_the_semiconductors": 60, "structure_from_the_learned_potential": {"lattice_angstrom": [[6.291, 0.0, 0.0], [0.0, 10.896, 0.0], [-1.573, 2.48, 36.6]], "species": ["Nb", "Nb", "Nb", "Nb", "Nb", "Nb", "Nb", "Nb", "B", "B", "B", "B", "B", "B", "B", "B", "Nb", "Nb", "Nb", "Nb", "Nb", "Nb", "Nb", "Nb", "N", "N", "N", "N", "N", "N", "N", "N", "Ga", "Ga", "Ga", "Ga", "Ga", "Ga", "Ga", "Ga", "N", "N", "N", "N", "N", "N", "N", "N", "Al", "Al", "Al", "Al", "Al", "Al", "Al", "Al", "N", "N", "N", "N", "N", "N", "N", "N", "Ga", "Ga", "Ga", "Ga", "Ga", "Ga", "Ga", "Ga", "N", "N", "N", "N", "N", "N", "N", "N", "Al", "Al", "Al", "Al", "Al", "Al", "Al", "Al", "N", "N", "N", "N", "N", "N", "N", "N", "Ga", "Ga", "Ga", "Ga", "Ga", "Ga", "Ga", "Ga", "N", "N", "N", "N", "N", "N", "N", "N", "Al", "Al", "Al", "Al", "Al", "Al", "Al", "Al", "N", "N", "N", "N", "N", "N", "N", "N", "Ga", "Ga", "Ga", "Ga", "Ga", "Ga", "Ga", "Ga", "N", "N", "N", "N", "N", "Al", "Al", "N", "N", "Al", "Al", "N", "Al", "Al", "Al", "Al", "B", "N", "N", "N", "N", "N", "N", "N", "N", "Nb", "Nb", "Nb", "Nb", "Nb", "Nb", "Nb", "Nb", "B", "B", "B", "B", "B", "B", "B", "B", "Nb", "Nb", "Nb", "Nb", "Nb", "Nb", "Nb", "Nb", "B", "B", "B", "B", "B", "B", "B", "B", "Nb", "Nb", "Nb", "Nb", "Nb", "Nb", "Nb", "Nb", "B", "B", "B", "B", "B", "B", "B", "B", "Nb", "Nb", "Nb", "Nb", "Nb", "Nb", "Nb", "Nb", "B", "B", "B", "B", "B", "B", "B", "B"], "cartesian_positions_angstrom": [[-0.001, 10.248, -15.283], [3.145, 10.248, -15.283], [1.571, 4.822, -15.196], [4.717, 4.822, -15.196], [6.29, 2.387, -15.014], [3.145, 2.387, -15.014], [1.572, 7.818, -14.967], [4.717, 7.818, -14.967], [4.718, 0.795, -14.219], [1.573, 0.795, -14.219], [6.289, 6.258, -14.105], [3.144, 6.258, -14.105], [4.718, 9.928, -13.582], [1.572, 9.928, -13.582], [3.145, 4.467, -13.479], [6.29, 4.467, -13.479], [3.145, 8.43, -12.582], [-0.0, 8.43, -12.582], [4.719, 2.86, -12.556], [1.574, 2.86, -12.556], [0.003, 0.395, -12.498], [3.148, 0.395, -12.498], [4.72, 5.884, -12.32], [1.574, 5.884, -12.32], [4.719, 8.098, -10.772], [1.574, 8.098, -10.772], [3.146, 5.466, -10.568], [6.292, 5.466, -10.568], [6.29, 10.872, -10.48], [3.145, 10.872, -10.48], [4.717, 2.736, -10.467], [1.572, 2.736, -10.467], [4.718, 9.932, -9.896], [1.573, 9.932, -9.896], [3.148, 7.236, -9.844], [6.293, 7.236, -9.844], [6.29, 1.826, -9.813], [3.145, 1.826, -9.813], [1.574, 4.525, -9.807], [4.719, 4.525, -9.807], [1.573, 9.961, -7.951], [4.718, 9.961, -7.951], [3.146, 7.282, -7.929], [6.292, 7.282, -7.929], [1.573, 4.554, -7.889], [4.719, 4.554, -7.889], [6.291, 1.812, -7.888], [3.145, 1.813, -7.888], [3.145, 10.88, -7.333], [6.29, 10.88, -7.333], [4.718, 8.181, -7.304], [1.573, 8.181, -7.304], [4.718, 2.721, -7.291], [1.572, 2.721, -7.291], [3.146, 5.458, -7.296], [6.291, 5.457, -7.296], [-0.001, -0.006, -5.454], [3.144, -0.007, -5.454], [1.571, 2.726, -5.426], [-0.001, 5.456, -5.433], [4.717, 2.726, -5.426], [3.144, 5.456, -5.433], [1.572, 8.171, -5.44], [4.717, 8.171, -5.44], [4.717, 9.99, -4.751], [1.572, 9.99, -4.751], [-0.001, 1.811, -4.75], [4.717, 4.542, -4.744], [3.144, 1.811, -4.75], [1.572, 4.542, -4.744], [-0.001, 7.268, -4.743], [3.145, 7.268, -4.743], [4.718, 9.988, -2.798], [1.573, 9.988, -2.798], [0.0, 1.816, -2.798], [4.718, 4.54, -2.798], [3.145, 1.816, -2.798], [1.573, 4.54, -2.798], [0.0, 7.264, -2.798], [3.145, 7.264, -2.798], [0.0, 0.0, -2.226], [3.145, 0.0, -2.226], [1.573, 2.724, -2.226], [0.0, 5.448, -2.226], [4.718, 2.724, -2.226], [3.145, 5.448, -2.226], [1.573, 8.172, -2.226], [4.718, 8.172, -2.226], [0.0, 0.0, -0.334], [3.145, 0.0, -0.334], [1.573, 2.724, -0.334], [0.0, 5.448, -0.334], [4.718, 2.724, -0.334], [3.145, 5.448, -0.334], [1.573, 8.172, -0.334], [4.718, 8.172, -0.334], [4.718, 9.988, 0.334], [1.573, 9.988, 0.334], [0.0, 1.816, 0.334], [4.718, 4.54, 0.334], [3.145, 1.816, 0.334], [1.573, 4.54, 0.334], [0.0, 7.264, 0.334], [3.145, 7.264, 0.334], [4.718, 9.988, 2.3], [1.573, 9.988, 2.3], [0.0, 1.816, 2.3], [4.718, 4.54, 2.3], [3.145, 1.816, 2.3], [1.573, 4.54, 2.3], [0.0, 7.264, 2.3], [3.145, 7.264, 2.3], [0.0, 0.0, 2.872], [3.145, 0.0, 2.872], [1.573, 2.724, 2.872], [0.0, 5.448, 2.872], [4.718, 2.724, 2.872], [3.145, 5.448, 2.872], [1.573, 8.172, 2.872], [4.718, 8.172, 2.872], [0.0, -0.013, 4.826], [3.143, -0.013, 4.826], [1.572, 2.692, 4.777], [0.005, 5.464, 4.743], [4.717, 2.682, 4.777], [3.138, 5.464, 4.743], [1.571, 8.208, 4.774], [4.717, 8.209, 4.774], [4.718, 9.998, 5.504], [1.572, 9.994, 5.503], [0.006, 1.799, 5.467], [4.717, 4.528, 5.309], [3.139, 1.8, 5.466], [1.572, 4.523, 5.345], [-0.001, 7.292, 5.38], [3.145, 7.292, 5.38], [1.572, 4.534, 7.28], [0.004, 7.29, 7.322], [3.141, 7.29, 7.321], [3.138, 1.797, 7.482], [0.008, 1.797, 7.482], [3.145, 10.917, 8.145], [0.0, 10.917, 8.146], [4.717, 4.526, 7.226], [4.718, 9.991, 7.602], [3.125, 5.46, 7.74], [0.018, 5.46, 7.743], [1.572, 9.989, 7.613], [4.717, 8.091, 7.994], [1.572, 8.095, 7.996], [1.572, 2.784, 8.014], [4.718, 2.751, 7.898], [4.715, 4.722, 9.544], [3.408, 5.369, 9.558], [6.024, 5.37, 9.56], [4.716, 3.199, 9.731], [1.572, 2.997, 9.852], [1.572, 7.765, 9.843], [4.717, 7.842, 9.859], [6.283, 0.092, 10.305], [3.154, 0.094, 10.306], [0.074, 3.949, 11.046], [3.067, 3.951, 11.047], [1.572, 9.46, 10.958], [4.718, 9.493, 10.955], [6.281, 6.893, 11.021], [3.149, 6.893, 11.021], [1.571, 1.439, 11.154], [4.716, 1.536, 11.164], [1.569, 5.401, 12.169], [4.713, 5.386, 12.202], [-0.015, 10.874, 12.076], [3.157, 10.874, 12.075], [3.144, 9.068, 12.656], [-0.003, 9.068, 12.656], [4.716, 3.629, 12.769], [1.571, 3.644, 12.824], [4.716, 7.5, 13.507], [1.57, 7.498, 13.512], [6.286, 2.032, 13.545], [3.145, 2.031, 13.545], [3.143, 5.074, 13.83], [-0.003, 5.075, 13.83], [1.57, 10.506, 13.763], [4.716, 10.505, 13.774], [6.288, 8.938, 14.608], [3.142, 8.938, 14.608], [4.715, 3.476, 14.649], [1.57, 3.477, 14.657], [6.289, 7.187, 15.308], [3.143, 7.187, 15.308], [4.716, 1.723, 15.331], [1.57, 1.722, 15.333], [6.289, 0.151, 16.161], [3.143, 0.151, 16.161], [4.716, 5.619, 16.178], [1.571, 5.62, 16.179], [6.288, 3.176, 16.394], [3.143, 3.176, 16.394], [4.716, 8.632, 16.374], [1.57, 8.633, 16.373], [6.288, 7.069, 17.226], [3.143, 7.069, 17.226], [4.716, 1.598, 17.224], [1.57, 1.598, 17.224], [6.289, 5.307, 17.926], [3.144, 5.307, 17.926], [4.716, 10.73, 17.922], [1.571, 10.73, 17.922], [6.289, 9.166, 18.775], [3.144, 9.166, 18.775], [4.717, 3.726, 18.751], [1.571, 3.726, 18.751], [6.289, 1.284, 18.97], [3.144, 1.284, 18.97], [4.716, 6.755, 18.99], [1.571, 6.755, 18.99], [6.289, 5.182, 19.812], [3.144, 5.182, 19.812], [4.716, 10.612, 19.834], [1.571, 10.612, 19.834], [6.29, 3.417, 20.497], [3.145, 3.417, 20.497], [4.717, 8.864, 20.545], [1.572, 8.864, 20.545]]}, "structure_relaxed_in_r2scan": {"lattice_angstrom": [[6.291, 0.0, 0.0], [0.0, 10.896, 0.0], [-1.573, 2.645, 36.674]], "species": ["Nb", "Nb", "Nb", "Nb", "Nb", "Nb", "Nb", "Nb", "B", "B", "B", "B", "B", "B", "B", "B", "Nb", "Nb", "Nb", "Nb", "Nb", "Nb", "Nb", "Nb", "N", "N", "N", "N", "N", "N", "N", "N", "Ga", "Ga", "Ga", "Ga", "Ga", "Ga", "Ga", "Ga", "N", "N", "N", "N", "N", "N", "N", "N", "Al", "Al", "Al", "Al", "Al", "Al", "Al", "Al", "N", "N", "N", "N", "N", "N", "N", "N", "Ga", "Ga", "Ga", "Ga", "Ga", "Ga", "Ga", "Ga", "N", "N", "N", "N", "N", "N", "N", "N", "Al", "Al", "Al", "Al", "Al", "Al", "Al", "Al", "N", "N", "N", "N", "N", "N", "N", "N", "Ga", "Ga", "Ga", "Ga", "Ga", "Ga", "Ga", "Ga", "N", "N", "N", "N", "N", "N", "N", "N", "Al", "Al", "Al", "Al", "Al", "Al", "Al", "Al", "N", "N", "N", "N", "N", "N", "N", "N", "Ga", "Ga", "Ga", "Ga", "Ga", "Ga", "Ga", "Ga", "N", "N", "N", "N", "N", "Al", "Al", "N", "N", "Al", "Al", "N", "Al", "Al", "Al", "Al", "B", "N", "N", "N", "N", "N", "N", "N", "N", "Nb", "Nb", "Nb", "Nb", "Nb", "Nb", "Nb", "Nb", "B", "B", "B", "B", "B", "B", "B", "B", "Nb", "Nb", "Nb", "Nb", "Nb", "Nb", "Nb", "Nb", "B", "B", "B", "B", "B", "B", "B", "B", "Nb", "Nb", "Nb", "Nb", "Nb", "Nb", "Nb", "Nb", "B", "B", "B", "B", "B", "B", "B", "B", "Nb", "Nb", "Nb", "Nb", "Nb", "Nb", "Nb", "Nb", "B", "B", "B", "B", "B", "B", "B", "B"], "cartesian_positions_angstrom": [[0.0, 10.14, -15.295], [3.146, 10.14, -15.295], [1.573, 4.708, -15.232], [4.719, 4.708, -15.232], [6.291, 2.268, -15.041], [3.146, 2.266, -15.044], [1.573, 7.705, -14.998], [4.719, 7.705, -14.998], [4.719, 0.702, -14.237], [1.572, 0.702, -14.237], [6.291, 6.141, -14.164], [3.146, 6.142, -14.162], [4.718, 9.838, -13.612], [1.573, 9.838, -13.612], [3.146, 4.367, -13.541], [6.291, 4.366, -13.541], [3.146, 8.356, -12.64], [0.0, 8.357, -12.64], [4.713, 2.801, -12.622], [1.578, 2.801, -12.622], [0.0, 0.322, -12.497], [3.146, 0.325, -12.5], [4.719, 5.759, -12.387], [1.574, 5.759, -12.387], [4.719, 8.134, -10.697], [1.572, 8.134, -10.697], [3.145, 5.46, -10.551], [6.291, 5.46, -10.55], [6.291, 10.879, -10.44], [3.145, 10.877, -10.442], [4.719, 2.724, -10.456], [1.572, 2.724, -10.456], [4.718, 9.935, -9.882], [1.573, 9.935, -9.882], [3.146, 7.246, -9.869], [6.291, 7.246, -9.869], [6.291, 1.829, -9.828], [3.145, 1.828, -9.831], [1.573, 4.512, -9.821], [4.718, 4.512, -9.821], [1.573, 9.967, -7.907], [4.718, 9.967, -7.907], [3.146, 7.273, -7.913], [6.291, 7.273, -7.913], [1.573, 4.547, -7.877], [4.718, 4.547, -7.877], [6.291, 1.813, -7.864], [3.145, 1.813, -7.865], [3.145, 10.885, -7.329], [6.291, 10.885, -7.329], [4.718, 8.176, -7.312], [1.573, 8.176, -7.312], [4.718, 2.717, -7.299], [1.573, 2.717, -7.299], [3.145, 5.455, -7.31], [6.291, 5.455, -7.31], [-0.0, -0.005, -5.431], [3.145, -0.005, -5.431], [1.573, 2.727, -5.413], [-0.0, 5.453, -5.424], [4.718, 2.727, -5.413], [3.145, 5.453, -5.424], [1.573, 8.168, -5.426], [4.718, 8.168, -5.426], [4.718, 9.988, -4.758], [1.573, 9.988, -4.758], [-0.0, 1.812, -4.757], [4.718, 4.542, -4.754], [3.145, 1.812, -4.757], [1.573, 4.542, -4.754], [-0.0, 7.265, -4.752], [3.145, 7.265, -4.752], [4.718, 9.988, -2.798], [1.573, 9.988, -2.798], [0.0, 1.816, -2.798], [4.718, 4.54, -2.798], [3.145, 1.816, -2.798], [1.573, 4.54, -2.798], [0.0, 7.264, -2.798], [3.145, 7.264, -2.798], [0.0, 0.0, -2.226], [3.145, 0.0, -2.226], [1.573, 2.724, -2.226], [0.0, 5.448, -2.226], [4.718, 2.724, -2.226], [3.145, 5.448, -2.226], [1.573, 8.172, -2.226], [4.718, 8.172, -2.226], [0.0, 0.0, -0.334], [3.145, 0.0, -0.334], [1.573, 2.724, -0.334], [0.0, 5.448, -0.334], [4.718, 2.724, -0.334], [3.145, 5.448, -0.334], [1.573, 8.172, -0.334], [4.718, 8.172, -0.334], [4.718, 9.988, 0.334], [1.573, 9.988, 0.334], [0.0, 1.816, 0.334], [4.718, 4.54, 0.334], [3.145, 1.816, 0.334], [1.573, 4.54, 0.334], [0.0, 7.264, 0.334], [3.145, 7.264, 0.334], [4.718, 9.988, 2.3], [1.573, 9.988, 2.3], [0.0, 1.816, 2.3], [4.718, 4.54, 2.3], [3.145, 1.816, 2.3], [1.573, 4.54, 2.3], [0.0, 7.264, 2.3], [3.145, 7.264, 2.3], [0.0, 0.0, 2.872], [3.145, 0.0, 2.872], [1.573, 2.724, 2.872], [0.0, 5.448, 2.872], [4.718, 2.724, 2.872], [3.145, 5.448, 2.872], [1.573, 8.172, 2.872], [4.718, 8.172, 2.872], [0.001, -0.005, 4.797], [3.145, -0.005, 4.797], [1.573, 2.702, 4.757], [0.006, 5.461, 4.733], [4.718, 2.693, 4.757], [3.14, 5.461, 4.733], [1.573, 8.198, 4.753], [4.718, 8.198, 4.754], [4.718, 9.995, 5.509], [1.573, 9.993, 5.507], [0.007, 1.805, 5.474], [4.718, 4.529, 5.339], [3.139, 1.805, 5.474], [1.573, 4.524, 5.372], [-0.0, 7.291, 5.398], [3.145, 7.291, 5.398], [1.573, 4.536, 7.3], [0.002, 7.284, 7.328], [3.144, 7.284, 7.328], [3.137, 1.809, 7.454], [0.008, 1.809, 7.454], [3.142, 10.903, 8.128], [0.003, 10.903, 8.128], [4.718, 4.536, 7.248], [4.718, 9.981, 7.513], [3.126, 5.464, 7.786], [0.02, 5.464, 7.786], [1.573, 9.977, 7.512], [4.718, 8.112, 8.016], [1.573, 8.114, 8.006], [1.573, 2.773, 8.037], [4.718, 2.746, 7.922], [4.718, 4.733, 9.577], [3.411, 5.374, 9.592], [6.025, 5.374, 9.592], [4.718, 3.189, 9.762], [1.573, 2.965, 9.901], [1.573, 7.802, 9.864], [4.718, 7.889, 9.885], [6.296, 0.059, 10.075], [3.14, 0.059, 10.076], [0.074, 3.944, 11.083], [3.071, 3.944, 11.083], [1.573, 9.494, 11.018], [4.718, 9.562, 11.017], [6.277, 6.927, 11.056], [3.159, 6.927, 11.056], [1.572, 1.348, 11.162], [4.718, 1.46, 11.191], [1.573, 5.428, 12.215], [4.718, 5.408, 12.231], [-0.008, 10.867, 12.341], [3.153, 10.868, 12.34], [3.148, 9.11, 12.759], [-0.002, 9.11, 12.759], [4.718, 3.659, 12.824], [1.573, 3.681, 12.878], [4.718, 7.529, 13.571], [1.573, 7.53, 13.569], [6.286, 2.059, 13.608], [3.151, 2.059, 13.608], [3.148, 5.093, 13.867], [-0.002, 5.093, 13.867], [1.573, 10.537, 13.894], [4.718, 10.535, 13.904], [6.29, 8.931, 14.704], [3.146, 8.931, 14.704], [4.718, 3.506, 14.706], [1.573, 3.509, 14.716], [6.292, 7.211, 15.359], [3.144, 7.211, 15.359], [4.718, 1.751, 15.379], [1.573, 1.753, 15.38], [6.29, 0.195, 16.247], [3.146, 0.195, 16.247], [4.718, 5.654, 16.229], [1.573, 5.654, 16.23], [6.29, 3.199, 16.443], [3.146, 3.199, 16.443], [4.718, 8.651, 16.442], [1.573, 8.653, 16.44], [6.29, 7.092, 17.295], [3.146, 7.092, 17.295], [4.718, 1.649, 17.295], [1.573, 1.651, 17.293], [6.291, 5.337, 17.974], [3.146, 5.337, 17.974], [4.718, 10.763, 17.985], [1.573, 10.762, 17.987], [6.29, 9.213, 18.843], [3.146, 9.213, 18.843], [4.718, 3.771, 18.817], [1.573, 3.771, 18.816], [6.29, 1.32, 19.029], [3.146, 1.32, 19.029], [4.718, 6.782, 19.043], [1.573, 6.783, 19.042], [6.29, 5.219, 19.871], [3.146, 5.219, 19.871], [4.718, 10.662, 19.898], [1.573, 10.663, 19.898], [6.29, 3.478, 20.553], [3.146, 3.478, 20.553], [4.718, 8.922, 20.597], [1.573, 8.92, 20.597]]}}], "notes_on_the_results": {"notes": ["in cells 1 and 2 one or more of the contact's atoms have at least four N neighbours, as in their nitride, which the mixed layer's thickness can miss; the barrier is that of this reacted interface", "in cells 1 and 2 the two interfaces together hold much more N than the semiconductor's formula gives, as the search could add and remove atoms; a real contact with less N to draw on could have another barrier", "the search could add or remove atoms at the chemical potentials given, as if from a reservoir, and the interface energy includes what that gained; had the two crystals been their only source, with pure elements left over or the alloy's proportions shifted, the same cells would give 2.59 J/m², or less if those elements reacted in turn"]}, "run_times": ["structure search with the learned potential PET-MAD, 5 runs (189 to 225 atoms): 775 to 1,330 s each on 16 vCPUs (AMD EPYC, Intel Xeon).", "r²SCAN relaxation in our DFT code, 2 runs (225 atoms): 470 to 671 s each on 16 vCPUs (AMD EPYC).", "r²SCAN single point in our DFT code (225 atoms): 1,221 s on 16 vCPUs (AMD EPYC).", "r²SCAN single point in our DFT code (225 atoms): 257 s on 16 vCPUs (AMD EPYC)."]}